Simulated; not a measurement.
{"material": "amorphous SiO₂/largely crystalline HfO₂ with an oxide layer of 75% Ti and 25% Ho", "family": "dipole layers between amorphous silica and largely crystalline hafnia", "design": {"dopant": "Ho", "codopant": "Ti", "share": 75}, "added_cations_1e14_per_cm2": {"Ho": 1.81, "Ti": 5.44}, "method": "Learned potentials made this structure. NEP89 quenched the two films, and PET-MAD relaxed them, and then, with every mass set to 25 u, melted the middle of the stack at 5000 K, held it at 3200 K for 4.5 ps, cooled it to 1400 K in 9 ps and then to 100 K, and relaxed it. r²SCAN in our DFT code at 500 eV (PAW, Γ point, dipole correction) then relaxed it for up to 12 steps, towards 0.12 eV/Å. Atoms tagged 0 stayed where the potentials put them, and those tagged 2 moved as one body. The undoped stacks' and crystalline oxides' values were calculated beforehand in our DFT code, with the same PAW files. A threshold shift is the vacuum step of a blank, which is the same stack with a layer of HfO₂, less this stack's. The learned potential is poor for open 4f shells, so it melted Y in place of Ho, and only the DFT relaxation tells the two apart. There Ho is trivalent, with its 4f electrons held in the core, so their levels are left out of the gap.", "check_against_measurements": "This method missed its check: for six elements, differences between mean shifts were 0.32 V off, where 0.25 was allowed and predicting no change gives 0.44. That supports a large change's direction, and not its size. The other quantities are unchecked. No measured shift was compared for Ho. Measured with Ti alone, in other stacks: about +0.25 V for 1 nm of its oxide (Maeng et al., Applied Physics Letters 96, 082905, 2010).", "limits": "There is no silicon channel, gate metal or fixed charge, and the layer was put at the interface by hand. The potentials have no explicit long-range electrostatics. PET-MAD's energies favour large dipoles more than r²SCAN's do, so it probably exaggerates differences between layers. The slab's free faces can set its gap. The melt's height is fixed by an assumed volume for each oxide, which the added thickness mostly repeats.", "note": "This is one small glass. Its step scatters from glass to glass by 0.6 to 1.2 V, depending on the layer, so only the mean of many is a prediction. A state's shares are as our DFT code divides it among the atoms, and another division would give other shares.", "caution": "Some of these results are doubtful; see the notes after them.", "zero_of_the_shifts": "The blank only adds HfO₂ to HfO₂, which should shift nothing, yet its vacuum step lies 0.26 ± 0.05 V from that of the stack with no layer, for an unknown cause. So the zero of these shifts is unsure by about that much, and those from the blank were mostly more negative than the measured ones. This layer's mean shift is negative from the blank and positive from the stack with no layer, so the calculation doesn't show which way it moves a threshold.", "threshold_shift_of_all_cells_V": {"mean": -0.212, "standard_error": 0.063, "cells": 127, "mean_from_the_stack_with_no_layer": 0.057}, "r2SCAN": {"vacuum_step_hafnia_less_silica_eV": -1.34, "slab_gap_eV": 3.192, "highest_filled_state_shares": {"O": 0.95, "Si": 0.01, "Hf": 0.02, "Ti": 0.01, "Ho": 0.01}, "lowest_empty_state_shares": {"O": 0.2, "Si": 0.0, "Hf": 0.02, "Ti": 0.77, "Ho": 0.0}, "threshold_shift_V": -0.049, "largest_force_left_eV_per_angstrom": 0.096, "dopants": {"Ho": {"effective_coordination_number": 5.13, "oxygen_bond_angstrom": 2.23, "share_of_its_oxygens_on_Si": 0.5, "share_of_its_oxygens_on_Hf": 0.33}, "Ti": {"effective_coordination_number": 4.04, "oxygen_bond_angstrom": 1.847, "share_of_its_oxygens_on_Si": 0.17, "share_of_its_oxygens_on_Hf": 0.65}}, "Si_O_Si_bridges": 45, "oxygens_on_one_Si": 6, "O_O_bonds": 0}, "structure_from_the_learned_potentials": {"cell_angstrom": [10.5, 10.5, 29.0], "elements": "O O O Si O O Si Si O O O O O O Si O O Si Si O O O Si O O Si Si Si Si O O O Si Si O O O O O O O O O Si O Si O O O O O O Si Si Si O Si O Si O Si O O Si O Si Si O O O O O O O Hf O O O Hf O O O Hf O O O O Hf Hf Hf O Hf Hf Hf O Hf Hf O Hf O Hf Hf O O O Hf Hf O O O O O Hf O O O Hf O O O Hf Hf O Hf O Hf Hf O O O O O O O O O Hf O O O O O O O O O O O Ti Ho O O O O O O Ti O Ho Ti O Ti Ti O O O Ti", "tags": "00101011101100111000011000001111010101111000110011001100011111110000110021212221121112122211212111211121221221111212221222212111111222112222121211111111111111111111111", "positions_angstrom": [[1.993, 1.491, 8.837], [4.124, 2.274, 7.44], [8.465, 10.424, 12.772], [9.264, 4.665, 5.916], [8.537, 8.919, 10.028], [5.684, 2.677, 5.409], [4.68, 10.177, 9.463], [3.754, 4.288, 11.058], [8.132, 0.886, 10.263], [8.797, 4.752, 7.47], [5.874, 9.334, 10.147], [0.778, 5.924, 9.929], [2.145, 7.383, 7.9], [10.11, 0.345, 8.592], [6.43, 5.435, 10.387], [10.19, 5.652, 15.852], [3.379, 3.643, 9.648], [0.971, 0.713, 7.83], [4.201, 2.12, 5.834], [4.209, 0.537, 5.472], [8.827, 8.846, 5.926], [4.467, 3.111, 11.917], [8.695, 10.314, 9.186], [0.707, 1.694, 6.547], [6.186, 9.282, 5.905], [2.077, 8.446, 6.668], [9.853, 7.606, 6.235], [4.667, 9.713, 6.293], [4.881, 1.593, 11.567], [1.712, 9.511, 12.049], [7.504, 4.85, 11.472], [6.554, 4.562, 9.027], [0.854, 7.152, 8.865], [8.787, 3.852, 11.289], [7.365, 2.613, 7.539], [4.896, 5.417, 10.875], [4.688, 10.034, 7.882], [4.871, 1.22, 9.984], [3.019, 7.436, 11.163], [0.897, 8.463, 9.841], [4.556, 5.525, 13.744], [10.065, 7.369, 7.862], [2.804, 2.816, 5.261], [7.881, 3.848, 8.457], [3.819, 0.66, 12.292], [7.902, 1.134, 11.849], [1.689, 9.894, 7.272], [1.978, 3.761, 7.538], [10.194, 4.463, 11.741], [6.844, 6.918, 9.951], [3.549, 8.567, 5.992], [7.71, 10.076, 7.929], [2.714, 10.28, 13.027], [0.88, 5.537, 11.541], [2.926, 2.761, 8.407], [8.186, 3.61, 5.243], [1.425, 3.113, 6.153], [3.228, 9.71, 9.918], [7.83, 9.032, 13.36], [1.811, 0.703, 13.955], [7.097, 8.37, 10.553], [8.613, 2.53, 12.203], [6.328, 1.266, 12.178], [2.233, 8.73, 10.708], [9.304, 6.249, 5.499], [7.235, 2.443, 5.917], [7.643, 9.903, 6.318], [7.726, 0.898, 5.627], [8.828, 3.464, 9.709], [2.398, 4.858, 11.772], [0.268, 4.088, 5.582], [0.856, 7.983, 5.684], [8.221, 4.882, 23.705], [9.309, 8.423, 20.096], [1.677, 3.129, 23.329], [1.456, 4.932, 19.836], [8.219, 1.382, 23.7], [0.205, 10.13, 21.943], [9.592, 8.379, 22.23], [3.968, 1.396, 20.14], [7.184, 9.391, 17.803], [0.203, 3.131, 21.942], [5.462, 8.38, 18.466], [2.142, 9.096, 17.65], [9.32, 4.796, 20.031], [2.928, 10.137, 21.746], [1.513, 8.388, 19.941], [1.678, 10.13, 23.331], [1.678, 6.628, 23.325], [6.928, 6.629, 23.332], [4.042, 2.99, 18.216], [2.56, 3.031, 19.579], [4.344, 8.382, 22.227], [2.832, 10.1, 19.6], [2.972, 8.382, 23.697], [8.06, 10.089, 19.592], [7.858, 6.641, 19.686], [4.091, 8.367, 20.091], [6.924, 3.129, 23.329], [7.104, 8.232, 12.175], [7.914, 3.188, 19.658], [0.022, 4.975, 18.295], [0.529, 1.381, 23.757], [6.773, 8.419, 20.035], [2.972, 4.879, 23.695], [9.591, 1.38, 22.23], [10.428, 1.622, 17.944], [5.78, 8.384, 23.757], [5.454, 3.129, 21.939], [4.493, 10.276, 18.35], [1.144, 3.302, 18.049], [1.525, 1.163, 19.36], [7.442, 2.595, 16.373], [2.93, 6.631, 21.741], [3.897, 6.778, 18.143], [5.456, 6.632, 21.943], [4.339, 1.379, 22.229], [0.531, 4.883, 23.755], [9.322, 6.686, 18.29], [8.179, 10.13, 21.746], [6.927, 10.13, 23.329], [9.59, 4.88, 22.23], [8.222, 8.38, 23.703], [5.256, 4.939, 18.397], [0.531, 8.377, 23.756], [2.605, 6.605, 19.732], [0.125, 8.296, 18.422], [6.538, 3.33, 18.048], [0.783, 6.537, 12.826], [1.266, 1.189, 16.564], [6.765, 4.887, 19.953], [8.178, 6.63, 21.747], [0.206, 6.629, 21.935], [5.78, 4.88, 23.754], [9.264, 1.496, 19.953], [1.401, 6.607, 17.913], [4.343, 4.88, 22.225], [5.778, 1.379, 23.756], [2.925, 3.126, 21.742], [2.97, 1.382, 23.705], [3.996, 4.922, 20.04], [8.176, 3.134, 21.745], [6.46, 6.618, 18.163], [5.458, 10.131, 21.937], [8.93, 8.225, 14.215], [3.176, 3.216, 14.974], [6.736, 1.298, 19.585], [4.552, 8.381, 16.337], [4.788, 4.189, 14.871], [3.033, 6.868, 13.208], [6.189, 1.162, 16.821], [1.97, 7.234, 15.204], [9.689, 10.125, 18.199], [4.055, 0.589, 15.521], [6.468, 3.317, 14.859], [6.743, 9.511, 14.537], [0.0, 7.062, 14.961], [4.87, 4.979, 16.449], [8.575, 9.691, 16.155], [2.515, 1.601, 15.382], [10.288, 8.32, 16.346], [4.912, 9.63, 15.09], [5.271, 1.504, 18.42], [9.071, 3.344, 17.875], [3.677, 9.108, 13.767], [8.991, 1.319, 16.264], [2.753, 7.643, 16.816]]}, "structure_after_r2SCAN": {"cell_angstrom": [10.5, 10.5, 29.0], "elements": "O O O Si O O Si Si O O O O O O Si O O Si Si O O O Si O O Si Si Si Si O O O Si Si O O O O O O O O O Si O Si O O O O O O Si Si Si O Si O Si O Si O O Si O Si Si O O O O O O O Hf O O O Hf O O O Hf O O O O Hf Hf Hf O Hf Hf Hf O Hf Hf O Hf O Hf Hf O O O Hf Hf O O O O O Hf O O O Hf O O O Hf Hf O Hf O Hf Hf O O O O O O O O O Hf O O O O O O O O O O O Ti Ho O O O O O O Ti O Ho Ti O Ti Ti O O O Ti", "tags": "00101011101100111000011000001111010101111000110011001100011111110000110021212221121112122211212111211121221221111212221222212111111222112222121211111111111111111111111", "positions_angstrom": [[1.993, 1.491, 8.837], [4.124, 2.274, 7.44], [8.544, 10.45, 12.812], [9.264, 4.665, 5.916], [8.559, 8.892, 10.018], [5.684, 2.677, 5.409], [4.71, 10.142, 9.469], [3.762, 4.239, 11.077], [8.152, 0.854, 10.275], [8.797, 4.752, 7.47], [5.893, 9.272, 10.147], [0.832, 5.926, 9.928], [2.145, 7.383, 7.9], [10.11, 0.345, 8.592], [6.454, 5.384, 10.441], [10.247, 5.794, 16.059], [3.395, 3.632, 9.648], [0.971, 0.713, 7.83], [4.201, 2.12, 5.834], [4.209, 0.537, 5.472], [8.827, 8.846, 5.926], [4.402, 3.023, 11.936], [8.702, 10.295, 9.183], [0.707, 1.694, 6.547], [6.186, 9.282, 5.905], [2.077, 8.446, 6.668], [9.853, 7.606, 6.235], [4.667, 9.713, 6.293], [4.957, 1.55, 11.59], [1.739, 9.62, 12.032], [7.516, 4.752, 11.507], [6.566, 4.56, 9.048], [0.854, 7.152, 8.865], [8.844, 3.831, 11.279], [7.365, 2.613, 7.539], [4.923, 5.35, 10.93], [4.688, 10.034, 7.882], [4.923, 1.176, 10.009], [3.018, 7.468, 11.257], [0.916, 8.452, 9.861], [4.625, 5.625, 13.794], [10.065, 7.369, 7.862], [2.804, 2.816, 5.261], [7.881, 3.848, 8.457], [4.045, 0.5, 12.37], [7.993, 1.14, 11.857], [1.689, 9.894, 7.272], [1.978, 3.761, 7.538], [10.222, 4.498, 11.719], [6.9, 6.871, 10.066], [3.549, 8.567, 5.992], [7.71, 10.076, 7.929], [2.777, 10.289, 13.047], [0.921, 5.555, 11.546], [2.926, 2.761, 8.407], [8.186, 3.61, 5.243], [1.425, 3.113, 6.153], [3.253, 9.68, 9.91], [7.912, 9.069, 13.417], [1.962, 0.812, 13.958], [7.135, 8.352, 10.594], [8.773, 2.5, 12.186], [6.433, 1.367, 12.19], [2.244, 8.748, 10.737], [9.304, 6.249, 5.499], [7.235, 2.443, 5.917], [7.643, 9.903, 6.318], [7.726, 0.898, 5.627], [8.846, 3.453, 9.695], [2.426, 4.845, 11.793], [0.268, 4.088, 5.582], [0.856, 7.983, 5.684], [8.278, 5.109, 23.795], [9.385, 8.66, 20.182], [1.733, 3.357, 23.419], [1.53, 5.157, 19.93], [8.275, 1.61, 23.791], [0.262, 10.358, 22.034], [9.648, 8.607, 22.32], [4.034, 1.615, 20.235], [7.276, 9.629, 17.867], [0.26, 3.359, 22.032], [5.546, 8.612, 18.534], [2.243, 9.277, 17.695], [9.396, 5.001, 20.12], [2.985, 10.364, 21.836], [1.595, 8.618, 20.014], [1.734, 10.358, 23.421], [1.734, 6.856, 23.415], [6.985, 6.857, 23.423], [4.16, 3.21, 18.312], [2.665, 3.252, 19.668], [4.4, 8.609, 22.318], [2.929, 10.318, 19.686], [3.028, 8.61, 23.787], [8.155, 10.322, 19.67], [7.925, 6.87, 19.779], [4.174, 8.592, 20.169], [6.981, 3.357, 23.42], [7.17, 8.286, 12.225], [8.015, 3.41, 19.745], [0.108, 5.177, 18.38], [0.585, 1.608, 23.847], [6.848, 8.664, 20.103], [3.028, 5.107, 23.786], [9.648, 1.608, 22.32], [10.568, 1.822, 17.98], [5.837, 8.611, 23.848], [5.51, 3.356, 22.03], [4.581, 10.502, 18.413], [1.256, 3.512, 18.147], [1.616, 1.357, 19.406], [7.59, 2.843, 16.461], [2.987, 6.859, 21.832], [3.979, 6.987, 18.239], [5.513, 6.859, 22.033], [4.395, 1.607, 22.32], [0.587, 5.11, 23.845], [9.413, 6.899, 18.416], [8.236, 10.358, 21.836], [6.983, 10.358, 23.42], [9.646, 5.108, 22.32], [8.278, 8.608, 23.793], [5.35, 5.16, 18.485], [0.587, 8.605, 23.846], [2.682, 6.823, 19.821], [0.199, 8.509, 18.517], [6.67, 3.588, 18.132], [0.826, 6.543, 12.836], [1.434, 1.403, 16.602], [6.84, 5.114, 20.054], [8.235, 6.858, 21.837], [0.262, 6.857, 22.026], [5.836, 5.108, 23.844], [9.345, 1.707, 20.042], [1.482, 6.818, 18.008], [4.399, 5.107, 22.316], [5.834, 1.607, 23.846], [2.981, 3.353, 21.832], [3.027, 1.609, 23.795], [4.07, 5.133, 20.126], [8.232, 3.361, 21.836], [6.544, 6.848, 18.252], [5.514, 10.359, 22.027], [9.014, 8.283, 14.281], [3.404, 3.282, 15.056], [6.828, 1.519, 19.656], [4.643, 8.491, 16.391], [4.951, 4.364, 14.975], [3.005, 6.863, 13.279], [6.282, 1.456, 16.882], [1.991, 7.318, 15.293], [9.788, 10.338, 18.255], [4.214, 0.602, 15.506], [6.672, 3.604, 14.942], [6.826, 9.56, 14.59], [0.039, 7.19, 15.125], [4.955, 5.202, 16.53], [8.634, 9.889, 16.221], [2.696, 1.682, 15.396], [10.33, 8.501, 16.434], [4.96, 9.607, 15.033], [5.384, 1.728, 18.474], [9.192, 3.532, 17.951], [3.607, 9.056, 13.841], [9.092, 1.499, 16.328], [2.821, 7.804, 16.891]]}, "notes_on_the_results": {"known_limit": "Where our DFT code holds a lanthanide's 4f shell in the core, it uses pslibrary's PAW files with an added f projector. That projector was set by agreement with VASP, so a repeat in VASP isn't wholly independent. "}, "run_times": ["melt and quench of 2 cells with the learned potential PET-MAD, 64 runs (167 atoms): 1,998 to 6,622 s each on 4 vCPUs (AMD EPYC, Intel Xeon).", "r²SCAN relaxation in our DFT code, 128 runs (167 atoms): 124 to 1,223 s each on 16 vCPUs (AMD EPYC, Intel Xeon).", "HSE06 single point in our DFT code, 4 runs (167 atoms): 518 to 1,206 s each on 16 vCPUs (AMD EPYC, Intel Xeon)."]}